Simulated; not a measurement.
{"material": "amorphous SiO₂/largely crystalline HfO₂ with an oxide layer of 75% Sc and 25% Ag", "family": "dipole layers between amorphous silica and largely crystalline hafnia", "design": {"dopant": "Sc", "codopant": "Ag", "share": 25}, "added_cations_1e14_per_cm2": {"Ag": 1.81, "Sc": 5.44}, "method": "Learned potentials made this structure. NEP89 quenched the two films, and PET-MAD relaxed them, and then, with every mass set to 25 u, melted the middle of the stack at 5000 K, held it at 3200 K for 4.5 ps, cooled it to 1400 K in 9 ps and then to 100 K, and relaxed it. r²SCAN at 500 eV (PAW, Γ point, dipole correction) then relaxed it for up to 12 steps, towards 0.12 eV/Å. Atoms tagged 0 stayed where the potentials put them, and those tagged 2 moved as one body. The undoped stacks' and crystalline oxides' values were calculated beforehand in the DFT code, with the same PAW files. A threshold shift is the vacuum step of a blank, which is the same stack with a layer of HfO₂, less this stack's.", "check_against_measurements": "This method missed its check: for six elements, differences between mean shifts were 0.32 V off, where 0.25 was allowed and predicting no change gives 0.44. That supports a large change's direction, and not its size. The other quantities are unchecked. No measured shift was compared for Ag. Measured with Sc alone, in other stacks: −0.05 V for a whole film of its oxide, with fixed charge taken out (Adachi et al., ECS Transactions 11(4), 157, 2007).", "limits": "There is no silicon channel, gate metal or fixed charge, and the layer was put at the interface by hand. The potentials have no explicit long-range electrostatics. PET-MAD's energies favour large dipoles more than r²SCAN's do, so it probably exaggerates differences between layers. The slab's free faces can set its gap. The melt's height is fixed by an assumed volume for each oxide, which the added thickness mostly repeats.", "note": "This is one small glass. Its step scatters from glass to glass by 0.6 to 1.2 V, depending on the layer, so only the mean of many is a prediction. A state's shares are as the DFT code divides it among the atoms, and another division would give other shares.", "zero_of_the_shifts": "The blank only adds HfO₂ to HfO₂, which should shift nothing, yet its vacuum step lies 0.26 ± 0.05 V from that of the stack with no layer, for an unknown cause. So the zero of these shifts is unsure by about that much, and those from the blank were mostly more negative than the measured ones.", "threshold_shift_of_all_cells_V": {"mean": -0.388, "standard_error": 0.074, "cells": 125, "mean_from_the_stack_with_no_layer": -0.122}, "r2SCAN": {"vacuum_step_hafnia_less_silica_eV": -1.688, "slab_gap_eV": 3.463, "highest_filled_state_shares": {"O": 0.45, "Si": 0.0, "Hf": 0.03, "Ag": 0.5, "Sc": 0.02}, "lowest_empty_state_shares": {"O": 0.48, "Si": 0.01, "Hf": 0.23, "Ag": 0.19, "Sc": 0.11}, "threshold_shift_V": 0.412, "largest_force_left_eV_per_angstrom": 0.076, "dopants": {"Ag": {"effective_coordination_number": 2.8, "oxygen_bond_angstrom": 2.279, "share_of_its_oxygens_on_Si": 0.33, "share_of_its_oxygens_on_Hf": 0.5}, "Sc": {"effective_coordination_number": 4.29, "oxygen_bond_angstrom": 2.043, "share_of_its_oxygens_on_Si": 0.21, "share_of_its_oxygens_on_Hf": 0.79}}, "Si_O_Si_bridges": 45, "oxygens_on_one_Si": 6, "O_O_bonds": 0}, "structure_from_the_learned_potentials": {"cell_angstrom": [10.5, 10.5, 29.0], "elements": "O O O O O O Si O Si Si Si O O O O O Si Si Si O O O O O O Si Si Si O O O Si O O O O Si O O O O Si O O O O Si Si O O Si Si O O Si O O O O O Si Si Si Si O O O Si O O O Si O O Hf O O Hf Hf Hf O O O Hf O O O O Hf O O O Hf O O Hf O O O O Hf O Hf O O Hf O O O O O O Hf Hf Hf O Hf Hf O O O Hf Hf O Hf O O O Hf O Hf O O O O O O O O Hf Hf O O Hf O Ag Ag Sc O Sc O Sc O Sc O O Sc O Sc O O O", "tags": "010001100100101110101101100111011110100001101111011100001100000110101010222211121121122122122121222111221222211122111111122211121211212121222211111111111111111111", "positions_angstrom": [[2.609, 7.785, 8.354], [5.052, 6.281, 14.106], [5.663, 5.964, 8.571], [4.306, 8.141, 6.406], [8.296, 1.01, 6.243], [6.361, 7.794, 11.77], [8.991, 2.257, 11.072], [8.242, 5.737, 7.566], [5.286, 4.387, 8.505], [9.266, 8.576, 12.941], [10.488, 8.053, 6.52], [6.395, 3.799, 7.496], [2.215, 3.234, 12.668], [2.153, 3.563, 5.786], [5.537, 3.786, 9.952], [1.137, 9.77, 9.606], [0.754, 3.908, 12.222], [8.825, 5.439, 6.08], [1.287, 8.192, 9.207], [3.838, 4.085, 7.843], [5.044, 1.267, 10.311], [7.05, 5.245, 12.13], [0.274, 1.742, 6.076], [7.367, 2.269, 11.321], [5.478, 10.162, 12.481], [6.728, 1.001, 6.573], [0.624, 3.317, 6.32], [3.98, 10.07, 13.103], [7.77, 6.716, 9.879], [9.579, 0.748, 10.796], [6.477, 1.127, 8.201], [5.774, 0.21, 9.317], [2.114, 7.153, 13.285], [6.824, 9.897, 10.231], [4.996, 3.037, 12.287], [6.797, 8.0, 7.59], [0.423, 3.343, 9.429], [1.538, 8.068, 6.002], [9.853, 0.628, 8.27], [2.889, 5.972, 6.331], [6.051, 10.086, 6.149], [1.686, 8.203, 12.151], [1.156, 1.894, 9.671], [4.785, 4.361, 5.426], [3.47, 1.089, 13.289], [0.959, 4.312, 10.624], [3.633, 2.679, 13.189], [0.206, 0.573, 9.623], [9.567, 6.902, 5.782], [9.318, 3.14, 9.734], [6.676, 9.371, 11.754], [7.495, 6.635, 11.49], [9.976, 4.324, 5.75], [4.895, 9.647, 8.47], [7.15, 6.618, 8.383], [6.222, 2.207, 5.589], [0.276, 8.965, 12.501], [1.457, 7.517, 10.674], [7.487, 4.775, 5.317], [0.604, 3.731, 7.874], [3.409, 4.463, 6.309], [5.507, 8.925, 7.152], [6.265, 3.812, 5.875], [5.8, 2.562, 10.94], [2.92, 9.305, 12.138], [0.049, 7.833, 8.172], [9.945, 2.87, 12.252], [2.859, 7.511, 6.77], [8.85, 7.18, 12.239], [9.984, 9.557, 6.171], [8.082, 9.662, 12.533], [9.77, 0.587, 6.663], [8.814, 3.585, 21.669], [1.821, 8.836, 21.676], [7.065, 10.25, 22.154], [3.565, 1.19, 23.683], [6.877, 1.371, 16.158], [3.489, 7.226, 14.769], [1.856, 3.642, 19.6], [5.316, 2.337, 23.257], [1.855, 10.114, 17.934], [3.131, 7.546, 19.118], [3.57, 8.882, 23.634], [0.009, 0.666, 18.066], [4.103, 7.713, 16.664], [1.818, 6.114, 21.866], [7.067, 6.441, 23.678], [10.449, 6.694, 16.42], [7.066, 5.0, 22.153], [1.817, 3.587, 21.672], [5.085, 4.408, 17.645], [5.319, 3.583, 21.67], [3.566, 10.249, 22.158], [1.73, 5.099, 18.174], [8.816, 8.834, 21.672], [3.525, 9.802, 16.56], [0.068, 6.441, 23.681], [5.315, 0.863, 21.869], [7.067, 1.192, 23.679], [9.141, 9.6, 17.805], [10.288, 5.94, 18.274], [3.317, 2.363, 19.515], [8.815, 2.338, 23.254], [3.568, 3.632, 23.628], [3.588, 9.935, 20.121], [1.819, 7.586, 23.258], [1.817, 0.864, 21.868], [0.066, 1.192, 23.681], [3.568, 6.439, 23.679], [7.062, 2.034, 19.837], [7.125, 9.69, 19.796], [3.747, 1.255, 16.103], [0.066, 10.251, 22.157], [3.567, 5.0, 22.153], [8.952, 8.638, 19.538], [7.042, 4.611, 19.95], [5.264, 2.673, 16.204], [3.665, 6.084, 17.835], [9.211, 8.627, 14.558], [0.301, 7.599, 19.282], [8.699, 1.778, 17.938], [5.317, 7.586, 23.254], [1.817, 2.337, 23.256], [0.066, 8.882, 23.632], [5.084, 3.276, 19.587], [3.664, 4.842, 19.987], [5.393, 1.971, 18.082], [8.816, 0.861, 21.866], [1.901, 8.963, 19.61], [5.315, 8.835, 21.67], [6.869, 0.667, 18.244], [5.518, 6.846, 18.713], [5.317, 6.112, 21.864], [10.383, 4.742, 20.035], [7.064, 8.883, 23.629], [0.037, 0.491, 16.114], [7.067, 3.634, 23.631], [5.273, 9.846, 17.808], [0.064, 3.634, 23.628], [0.066, 5.002, 22.154], [8.817, 7.586, 23.258], [8.817, 6.113, 21.867], [0.025, 10.08, 19.992], [8.746, 3.205, 19.556], [4.174, 9.334, 14.542], [7.773, 10.29, 15.03], [1.691, 2.135, 15.782], [5.085, 8.665, 19.474], [2.734, 5.689, 15.848], [0.062, 8.883, 15.994], [0.448, 5.037, 13.287], [8.616, 3.027, 16.203], [8.7, 4.397, 17.845], [6.922, 5.638, 18.27], [6.883, 3.87, 15.376], [4.233, 3.406, 14.522], [5.957, 4.686, 13.688], [0.283, 2.364, 19.195], [0.827, 5.299, 15.186], [8.423, 6.913, 18.698], [1.954, 8.768, 15.634], [10.442, 3.602, 15.778]]}, "structure_after_r2SCAN": {"cell_angstrom": [10.5, 10.5, 29.0], "elements": "O O O O O O Si O Si Si Si O O O O O Si Si Si O O O O O O Si Si Si O O O Si O O O O Si O O O O Si O O O O Si Si O O Si Si O O Si O O O O O Si Si Si Si O O O Si O O O Si O O Hf O O Hf Hf Hf O O O Hf O O O O Hf O O O Hf O O Hf O O O O Hf O Hf O O Hf O O O O O O Hf Hf Hf O Hf Hf O O O Hf Hf O Hf O O O Hf O Hf O O O O O O O O Hf Hf O O Hf O Ag Ag Sc O Sc O Sc O Sc O O Sc O Sc O O O", "tags": "010001100100101110101101100111011110100001101111011100001100000110101010222211121121122122122121222111221222211122111111122211121211212121222211111111111111111111", "positions_angstrom": [[2.609, 7.785, 8.354], [4.935, 6.161, 14.343], [5.663, 5.964, 8.571], [4.306, 8.141, 6.406], [8.296, 1.01, 6.243], [6.292, 7.695, 11.738], [8.91, 2.211, 11.028], [8.242, 5.737, 7.566], [5.286, 4.387, 8.505], [9.184, 8.415, 12.93], [10.488, 8.053, 6.52], [6.395, 3.799, 7.496], [2.075, 3.007, 12.504], [2.153, 3.563, 5.786], [5.502, 3.768, 9.951], [1.138, 9.77, 9.606], [0.66, 3.819, 12.213], [8.825, 5.439, 6.08], [1.281, 8.196, 9.194], [3.838, 4.085, 7.843], [4.99, 1.236, 10.297], [6.885, 5.158, 12.172], [0.274, 1.742, 6.076], [7.292, 2.22, 11.3], [5.422, 9.994, 12.545], [6.728, 1.001, 6.573], [0.624, 3.317, 6.32], [3.905, 9.914, 13.127], [7.741, 6.626, 9.895], [9.538, 0.713, 10.782], [6.477, 1.127, 8.201], [5.765, 0.205, 9.316], [2.17, 6.96, 13.113], [6.773, 9.868, 10.251], [4.869, 2.958, 12.262], [6.797, 8.0, 7.59], [0.359, 3.338, 9.422], [1.538, 8.068, 6.002], [9.853, 0.628, 8.27], [2.889, 5.972, 6.331], [6.051, 10.086, 6.149], [1.64, 8.091, 12.117], [1.114, 1.902, 9.689], [4.785, 4.361, 5.426], [3.449, 0.953, 13.287], [0.829, 4.32, 10.639], [3.478, 2.537, 13.105], [0.19, 0.564, 9.63], [9.567, 6.902, 5.782], [9.251, 3.089, 9.688], [6.623, 9.268, 11.746], [7.406, 6.512, 11.497], [9.976, 4.324, 5.75], [4.895, 9.647, 8.47], [7.15, 6.618, 8.383], [6.222, 2.207, 5.589], [0.216, 8.781, 12.545], [1.396, 7.469, 10.625], [7.487, 4.775, 5.317], [0.604, 3.731, 7.874], [3.409, 4.463, 6.309], [5.507, 8.925, 7.152], [6.265, 3.812, 5.875], [5.729, 2.536, 10.932], [2.839, 9.225, 12.119], [0.049, 7.833, 8.172], [9.814, 2.845, 12.228], [2.859, 7.511, 6.77], [8.778, 7.011, 12.24], [9.984, 9.557, 6.171], [8.054, 9.53, 12.472], [9.77, 0.587, 6.663], [8.133, 3.28, 21.609], [1.14, 8.531, 21.616], [6.384, 9.945, 22.094], [2.884, 0.885, 23.623], [6.333, 1.078, 16.084], [3.246, 7.008, 14.784], [1.225, 3.363, 19.515], [4.635, 2.032, 23.197], [1.112, 9.626, 17.746], [2.455, 7.216, 19.143], [2.889, 8.576, 23.574], [-0.692, 0.403, 18.06], [3.502, 7.556, 16.752], [1.137, 5.809, 21.806], [6.386, 6.136, 23.618], [10.108, 6.533, 16.448], [6.385, 4.695, 22.093], [1.136, 3.282, 21.612], [4.524, 4.181, 17.599], [4.638, 3.278, 21.61], [2.885, 9.944, 22.098], [1.091, 4.792, 18.048], [8.135, 8.529, 21.612], [3.043, 9.623, 16.476], [-0.613, 6.136, 23.62], [4.634, 0.558, 21.808], [6.386, 0.886, 23.619], [8.203, 9.569, 17.907], [9.652, 5.708, 18.227], [2.695, 2.102, 19.367], [8.134, 2.033, 23.194], [2.887, 3.327, 23.568], [2.885, 9.665, 20.036], [1.138, 7.28, 23.198], [1.136, 0.559, 21.808], [-0.615, 0.887, 23.621], [2.887, 6.134, 23.619], [6.478, 1.737, 19.828], [6.403, 9.406, 19.844], [3.189, 1.095, 16.063], [-0.614, 9.946, 22.097], [2.886, 4.695, 22.092], [8.243, 8.38, 19.501], [6.401, 4.342, 19.867], [4.805, 2.435, 16.142], [3.08, 5.817, 17.844], [9.011, 8.426, 14.533], [-0.413, 7.324, 19.314], [8.093, 1.623, 17.897], [4.636, 7.281, 23.194], [1.136, 2.032, 23.196], [-0.615, 8.577, 23.572], [4.474, 3.005, 19.506], [3.009, 4.562, 19.912], [4.888, 1.761, 18.009], [8.135, 0.556, 21.806], [1.23, 8.644, 19.544], [4.634, 8.53, 21.609], [6.324, 0.371, 18.228], [4.903, 6.579, 18.722], [4.636, 5.807, 21.804], [9.748, 4.484, 19.972], [6.383, 8.578, 23.569], [-0.602, 0.266, 16.118], [6.386, 3.329, 23.57], [4.69, 9.649, 17.796], [-0.617, 3.328, 23.567], [-0.615, 4.696, 22.094], [8.136, 7.281, 23.197], [8.136, 5.808, 21.806], [-0.638, 9.792, 19.926], [8.102, 2.982, 19.506], [3.983, 9.167, 14.582], [7.492, 10.053, 15.037], [1.154, 1.901, 15.807], [4.428, 8.411, 19.436], [2.4, 5.474, 15.83], [-0.139, 8.647, 15.96], [0.454, 4.86, 13.391], [8.127, 2.773, 16.181], [8.126, 4.2, 17.792], [6.295, 5.384, 18.16], [6.477, 3.653, 15.395], [3.934, 3.31, 14.453], [5.729, 4.573, 13.709], [-0.334, 2.074, 19.175], [0.491, 5.008, 15.333], [7.775, 6.715, 18.522], [1.633, 8.623, 15.317], [9.964, 3.352, 15.785]]}, "run_times": ["melt and quench of 2 cells with the learned potential PET-MAD, 64 runs (162 atoms): 1,986 to 4,595 s each on 4 vCPUs (AMD EPYC, Intel Xeon).", "r²SCAN relaxation, 125 runs (162 atoms): 136 to 668 s each on 16 vCPUs (AMD EPYC, Intel Xeon).", "HSE06 single point, 4 runs (162 atoms): 524 to 683 s each on 16 vCPUs (AMD EPYC)."]}